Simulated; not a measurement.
{"property": "core-level binding energies and their shifts (XPS)", "surface": "bare α-Al₂O₃(0001)", "species": "SiH2Cl2 (dichlorosilane), adsorbed whole. 2 of its Cl are each bonded to 1 Al of the surface.", "structure_from": "r²SCAN+rVV10 in our DFT code relaxed it, after a search with a learned potential. It's a structure in which the adsorbate stays whole, but not the lowest. In that functional it lies at -0.93 eV from the clean slab and the free adsorbate.", "series": ["Core levels after adsorption of the chlorosilanes on bare α-Al₂O₃(0001), changing the number of Cl", "Core levels after adsorption of the disubstituted silanes, SiH2X2, on bare α-Al₂O₃(0001), changing the group X", "Core levels after adsorption of SiH2Cl2 on bare oxides, changing the oxide", "Core levels after adsorption of SiH2Cl2 on bare Al₂O₃, changing its form and face", "Core levels after adsorption of SiH2Cl2 on α-Al₂O₃(0001), changing how the surface is ended"], "slab": "The slab was cut from the bulk crystal, with 4 Al–O₃–Al layers, of which the lowest is held. Its back is bare and relaxed. Here its cell has 56 Al, 84 O, Si, 2 H and 2 Cl in all, on 1.37 nm², which makes 0.73 of the added species per nm².", "definition": "A binding energy is the energy that takes one electron out of that atom's core shell, with the other electrons relaxed and the nuclei held, as in the main line of an X-ray photoelectron spectrum (XPS). It counts from the clean face's vacuum level, with the substrate's own lines held where they are on the clean face, as spectra are aligned in practice. A measured spectrum counts from the sample's Fermi level, and so lies several eV lower, so it's the distances between the lines here, the substrate's included, that compare with one. A shift is this line less the other, so that a positive one is a higher binding energy. Its initial-state part is the change in the depth of the shell's Kohn–Sham level without a hole, and its final-state part is the rest, which is negative where the hole is better screened. Satellites, multiplets and vibrations are left out.", "method": "Plane-wave PAW DFT in VASP 6.6.1, in r²SCAN, HSE06 and PBEsol, all on that one structure, with a cutoff of 450 eV, real-space projectors, Gaussian smearing of 0.05 eV, the Γ point, and the Coulomb kernel cut off across the vacuum. The PAW files are Al_GW, O, Si_GW, H and Cl_GW. Each energy is the difference of two self-consistent total energies, with and without the hole (ΔSCF). The hole is spherical and has no spin, and the rest of the core is frozen. The runs have no spin. The electron leaves the slab. Our own classical correction turns the thin slab, with a hole in every cell, into a thick solid with one hole. It treats the hole as a charge in a layered dielectric (after Komsa and Pasquarello, Phys. Rev. Lett. 110, 095505, 2013), whose permittivity is the slab's own answer to a field in r²SCAN. With a hole the bands' fillings are held, with few or no empty bands, so VASP's warnings of too few bands and of their order are expected. The energy is minimised until a step gains under 3 meV, or for at most 16 steps (twice, if those still gain over 30), in PBEsol from the ground state's orbitals, and then in each other functional from the last one's. That aims at the state which grows out of the ground state, though where the hole pulls an empty level down, electrons can drift into it. Charges are Bader's, from critic2, and count the hole's own. They're only a rough guide to a shift, since a hole makes its atom's basin swell, and the border between two atoms of one element moves easily. So a species' gain of Bader electrons overstates what the hole draws from the slab, most of all where its atom is bonded to the surface. A bond here is a distance within about 0.4 Å of the sum of two covalent radii.", "scale": "The calculation gives only differences, so each functional is made to match one measured line of each element, which no shift depends on: Si 2p3/2 at 107.1 eV in SiH4 gas (our estimate from the 107.3 eV that Ozaki et al., 2016 give for Si 2p, which we take for the doublet's centre); Cl 2p3/2 at 207.39 eV in HCl gas (as given by Beach, 1985); Al 2p3/2 at 72.7 eV from the Fermi level in aluminium (as given by Preobrajenski et al., 2021), with HSE06 made to match r²SCAN on AlCl3 gas instead; O 1s at 539.9 eV in H2O gas (as given by Ozaki et al., 2016). ", "known_errors": "Our lab check was on OH, water and small molecules on oxides, half of them on TiO₂. r²SCAN missed 14 measured shifts between two lines of one element in one sample by 0.30 eV on average, or 11% of their mean size (HSE06 by 0.31 eV and PBEsol by 0.29 eV), and by 1.1 at most, and had the right sign in 14 of the 14 of 0.2 eV or more. It missed 4 distances between lines of unlike elements by 0.34 eV on average, or 0.16% (HSE06 by 0.26 eV and PBEsol by 0.53 eV), and by 0.5 at most. That met our own marks. It had no case like this one, with such a species on this sort of substrate, so these values' errors may be larger. The scale of Al is set in a metallic crystal, and carries over to other materials less well. On such scales r²SCAN's binding energies of gases were off from measurements by -0.1 to +0.1 eV for Sn, -1.2 to -0.3 eV for Ti, -1.1 to -0.3 eV for Cr, +0.3 to +0.4 eV for Fe and +0.2 to +0.9 eV for Co (at most 0.3%), and no other element was tested. A distance between such a line and another element's has that error too, and shifts between like compounds should be surer. On the molecules by which we chose the PAW files, r²SCAN's shifts differed on average from those of all-electron PySCF, whose whole core relaxes, by 0.18 eV for Si (7%; 6 molecules; 0.11 eV in the final-state part alone), 0.09 eV for Cl (3%; 7 molecules; 0.03 eV in the final-state part alone), 0.15 eV for Al (6%; 6 molecules; 0.09 eV in the final-state part alone) and 0.03 eV for O (2%; 8 molecules; 0.05 eV in the final-state part alone). In tests on a few insulators and semiconductors, a line moved by 0.03 eV on average and 0.16 at most with the holes twice as far apart, at the same coverage (21 holes, in PBEsol); by 0.03 eV on average and 0.10 at most with a thicker slab (9 holes, in PBEsol); by 0.01 eV on average and 0.08 at most with a finer k-mesh (15 holes, in PBEsol); by 0.03 eV on average and 0.13 at most with a cutoff of 600 eV and exact projectors (9 holes, in r²SCAN). Between our thin slabs of one compound, the distance of the substrate's own lines from each other varies by up to about 0.4 eV (0.7 in SrTiO₃). No shift of a surface species from a free molecule was checked against measurements, and such a one also has the error of the face's vacuum level. The lines are for this coverage, and include the field of the species in the other cells. In three PBEsol tests outside metals, a quarter of the coverage moved a line by 0.14 to 0.37 eV, or 14 to 27% of the species' change to the vacuum level. A line also depends on its structure: bonds 0.02 Å shorter moved one molecule's Hf 4f by 0.22 eV.", "substrate": {"about": "Its own lines are of a hole on one atom near the clean slab's middle, which is only 3 Å under its outermost atoms, moved by their initial-state shifts to the mean of that element's atoms there.", "binding_energy_eV": {"Al 2p3/2": {"r²SCAN": 78.69, "HSE06": 78.57, "PBEsol": 78.47}, "O 1s": {"r²SCAN": 535.34, "HSE06": 535.24, "PBEsol": 535.46}}, "electronic_permittivity_in_the_slab's_middle_in_r²SCAN": 3.2, "change_of_the_vacuum_level_from_the_clean_face's_in_r²SCAN_eV": -0.49}, "lines": [{"line": "Si 2p3/2", "atom": "Si1", "which_is": "Si in SiH2Cl2, bonded to 2 H and 2 Cl", "atoms_like_it_with_itself": 1, "bond_lengths_ang": {"H": [1.46, 1.47], "Cl": [2.09, 2.1]}, "height_over_the_clean_face's_outermost_heavy_atom_ang": 2.8, "binding_energy_eV": {"r²SCAN": 108.6, "HSE06": 108.7, "PBEsol": 108.4}, "shifts": [{"from": "free SiH2Cl2's Si bonded to 2 H and 2 Cl", "eV": {"r²SCAN": -0.25, "HSE06": -0.19, "PBEsol": -0.33}, "initial-state_part_in_r²SCAN_eV": 0.88, "final-state_part_in_r²SCAN_eV": -1.13}], "in_r²SCAN": {"bader_charge_without_and_with_the_hole_e": [2.69, 1.79], "species'_gain_of_bader_electrons_with_the_hole": 0.2, "correction_for_the_hole's_images_already_included_eV": 2.54}}, {"line": "Cl 2p3/2", "atom": "Cl2", "which_is": "Cl in SiH2Cl2, bonded to Si, and to Al of the surface", "atoms_like_it_with_itself": 2, "bond_lengths_ang": {"Si": [2.09], "surface Al": [2.57]}, "height_over_the_clean_face's_outermost_heavy_atom_ang": 2.6, "binding_energy_eV": {"r²SCAN": 206.62, "HSE06": 206.62, "PBEsol": 206.53}, "shifts": [{"from": "free SiH2Cl2's Cl bonded to Si", "eV": {"r²SCAN": 0.17, "HSE06": 0.18, "PBEsol": 0.08}, "initial-state_part_in_r²SCAN_eV": 1.35, "final-state_part_in_r²SCAN_eV": -1.18}], "in_r²SCAN": {"bader_charge_without_and_with_the_hole_e": [-0.77, -0.02], "species'_gain_of_bader_electrons_with_the_hole": 0.14, "range_of_the_like_atoms'_initial-state_shifts_from_this_one_eV": [0.0, 0.06], "correction_for_the_hole's_images_already_included_eV": 2.54}}, {"line": "Al 2p3/2", "atom": "Al3", "which_is": "surface Al bonded to 3 O, and to Cl of the species", "atoms_like_it_with_itself": 2, "bond_lengths_ang": {"O": [1.7, 1.7, 1.7], "species Cl": [2.57]}, "height_over_the_clean_face's_outermost_heavy_atom_ang": 0.2, "binding_energy_eV": {"r²SCAN": 78.91, "HSE06": 78.87, "PBEsol": 78.77}, "shifts": [{"from": "the substrate's own line", "eV": {"r²SCAN": 0.22, "HSE06": 0.3, "PBEsol": 0.29}, "initial-state_part_in_r²SCAN_eV": -0.12, "final-state_part_in_r²SCAN_eV": 0.34}], "in_r²SCAN": {"bader_charge_without_and_with_the_hole_e": [2.45, 2.87], "correction_for_the_hole's_images_already_included_eV": 2.23}}], "agreement_of_the_functionals": {"shifts_whose_sign_they_agree_on": 2, "shifts_whose_sign_they_disagree_on": 0, "other_shifts_within_0.1_eV_of_zero_in_one_or_more": 1, "their_mean_span": "0.11 eV, or 51% of the shifts' mean size"}, "clean_face's_top_atoms'_binding_energies_in_r²SCAN_eV": ["Al bonded to 3 O, 0.0 Å deep: 79.04", "Al bonded to 6 O, 1.0 Å deep: 78.19", "Al bonded to 6 O, 1.3 Å deep: 78.65"], "structure": {"about": "In Å, with z along the outward normal. The atoms with lines are numbered, and the rest of the species and the slab's nearest atoms follow.", "cell_ang": [[12.576, 0.0, 0.0], [-6.288, 10.891, 0.0], [0.0, 0.0, 21.0]], "atoms": ["Si1 0.00 0.00 0.00", "Cl2 -1.47 1.48 -0.14", "Al3 -1.43 2.25 -2.59", "H 0.39 0.07 1.42", "H 1.02 0.16 -1.03", "Cl -0.81 -1.94 -0.13", "O 0.13 1.68 -2.94", "O -1.70 3.90 -2.91", "O -2.71 1.21 -2.97", "O 1.77 -0.34 -2.95", "Al -0.54 -2.38 -2.56", "O -0.80 -0.73 -2.93", "Al -2.31 -0.32 -3.81", "Al 3.08 0.72 -3.11", "O -2.94 2.90 -5.09", "O -1.20 0.64 -5.09", "O -0.12 3.27 -5.08", "Al -3.21 4.33 -3.78", "Al 1.26 2.80 -3.78", "O -4.34 3.23 -2.92", "Al -4.10 1.75 -4.08", "Al 0.36 0.19 -4.09", "O 0.87 4.32 -2.91", "Al -0.53 4.85 -4.06", "O -1.81 -3.45 -2.93", "Al -1.42 2.27 -5.95", "O 2.78 2.38 -2.94", "O 1.02 -2.97 -2.91"]}, "run_times": ["the ground state of a slab in VASP, in PBEsol and then r²SCAN and then HSE06, with its answer to a field (145 atoms): 1,626 s on 16 vCPUs (AMD EPYC).", "a core hole of a slab in VASP, in PBEsol and then r²SCAN and then HSE06, 3 runs (145 atoms): 969 to 1,065 s each on 16 vCPUs (AMD EPYC, Intel Xeon)."]}